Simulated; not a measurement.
{"molecule": "AlH2(OEt)", "what": "The cross section and rate for the ionisation of ethoxodihydridoaluminium by electrons, with its polarisability, in the gas", "formula": "C2H7AlO", "ligands": {"OEt": "ethoxo"}, "about": "Each species is calculated as one molecule in vacuum, in its lowest form found. Molecules are chosen to fill series, and some have never been made.", "series": ["The ions of MH2(OEt), in the gas", "The ions of Al(OEt)X2, in the gas", "The ions of AlH2X, in the gas", "The ions of AlHₙ(OEt), in the gas", "The ions of AlH₃₋ₙ(OEt)ₙ, in the gas"], "method": {"structure": "The lowest form found of the neutral, a singlet, from starts that the learned potential OrbMol-v2 proposed. It was relaxed in ωB97X-D3(BJ), in PySCF.", "cross_section": "The binary-encounter-Bethe (BEB) model of Kim and Rudd (Phys. Rev. A 50, 3954), a formula with no fitted constant, on the binding and kinetic energies of Hartree–Fock orbitals from PySCF 2.15.1. Those are in def2-TZVP. The level with the largest share (48%) of the orbital that ωB97X-D3(BJ)'s ion lacks is moved to ωB97M-V's vertical ionisation energy, as is any that lies above that, and the others keep Hartree–Fock's energies, which are often too deep. The rates depend strongly on those levels, so they're rougher than the peak. It's the total over all the ions that a collision gives, but leaves out excitation followed by autoionisation. Orbitals of like energies are listed together. Atoms beyond Ne have that basis uncontracted, and SBKJC core potentials, after Huo and Kim (Chem. Phys. Lett. 319, 576). Ionisation from those cores is left out.", "on_G₀W₀'s_levels": "The same sum, on ωB97X-D3(BJ)'s orbitals in that basis, with their binding energies from PySCF's G₀W₀ (density-fitted, by analytic continuation), and with no level moved. Each estimates a band of the photoelectron spectrum, without spin–orbit coupling, though beyond about 20 eV a real band often breaks up into satellites. Levels that DFT puts deeper than 40 eV only keep DFT's energies, and are marked so. A level's make-up is Löwdin's, in the free atoms' orbitals.", "dipole_and_polarisability": "ωB97M-V without its VV10 term, in PySCF, with all electrons in x2c-TZVPPall and diffuse functions. The polarisability is the electronic part alone, from the dipole in small static fields."}, "checks_against_measurements": ["On 13 measured peak cross sections of main-group molecules (etchants, CO2 and halides of Si, Ga, Ge and Sn), BEB on Hartree–Fock's levels is off by a mean of 1.54 Å² (20.6%), and it misses the limits that were set beforehand (20% in values, 50% in their differences, and 85% of those with the right sign). Its mean signed error is -9.8%, and its largest is 3.71 Å². Its differences between related molecules are 38% off, and 10 of the 11 that are clearly not zero have the right sign. On those 13, BEB on G₀W₀'s levels is off by 22.7%, and misses the limits too. On 7 more (alcohols, oxides of nitrogen and C2H2), which are too few to judge, the two are off by 12.5% and 20.6%, or 16.1% and 19.5% with a rough value for SiMe4.", "The rates, and the cross sections away from the peak, aren't checked.", "On 240 measured photoelectron bands up to 20 eV, of 50 small closed-shell molecules with no metal (matched in order), G₀W₀ is off by a mean of 0.24 eV (1.6%) and at most 1.0 eV, which passes the limit of 3% that was set beforehand. On 58 measured first bands of closed shells, many with heavy atoms, G₀W₀ is off by a mean of 0.15 eV (1.3%) and at most 0.5 eV, which passes the limit of 3% that was set beforehand. Radicals' aren't checked.", "On 16 measured polarisabilities (of hydrides, halides, three metallocenes and OsO4), ωB97M-V is off by a mean of 0.31 Å³ (3.6%), which passes the limit of 6% that was set beforehand, as do its trends. It had no case like this one, so this counts as unchecked."], "vertical_ionisation_energy_eV": {"ωB97M-V": 10.42, "PBE0-D3(BJ)": 10.1, "r²SCAN-D4": 9.86, "B2GP-PLYP-D3(BJ)": 10.62, "CCSD(T)": 10.67}, "Hartree–Fock_orbitals_[binding_eV,kinetic_eV,electrons]": [[11.5, 22.1, 2, "moved to the ionisation energy"], [11.9, 49.5, 2], [12.3, 38.0, 2], [13.8, 20.8, 2], [14.3, 33.0, 2], [14.8, 27.5, 2], [15.7, 40.5, 2], [17.3, 33.3, 2], [18.1, 35.6, 2], [22.7, 38.9, 2], [27.3, 39.5, 2], [35.9, 68.9, 2], [305.9, 436.0, 4], [558.6, 794.4, 2]], "BEB_cross_section_Å²": {"12 eV": 0.24, "15 eV": 1.21, "20 eV": 3.57, "30 eV": 7.01, "50 eV": 9.8, "70 eV": 10.4, "100 eV": 10.1, "200 eV": 8.01, "500 eV": 4.69, "1000 eV": 2.84}, "its_peak": {"eV": 74, "Å²": 10.4}, "BEB_rate_coefficient_for_Maxwellian_electrons_m³_per_s": {"kT = 2 eV": {"value": 1.8e-16, "with_the_methods'_highest_and_lowest_ionisation_energies": [1.7e-16, 2.3e-16]}, "kT = 3 eV": {"value": 1.7e-15, "with_the_methods'_highest_and_lowest_ionisation_energies": [1.6e-15, 2e-15]}, "kT = 5 eV": {"value": 1.2e-14, "with_the_methods'_highest_and_lowest_ionisation_energies": [1.2e-14, 1.3e-14]}, "kT = 10 eV": {"value": 6.9e-14, "with_the_methods'_highest_and_lowest_ionisation_energies": [6.8e-14, 7.2e-14]}}, "on_G₀W₀'s_levels": {"G₀W₀_levels_[binding_eV,kinetic_eV,electrons,make-up]": [[10.8, 52.0, 2, "63% O 2p"], [10.9, 40.7, 2, "46% O 2p, 40% H 1s"], [11.6, 24.6, 2, "51% H 1s, 21% Al 3p"], [13.3, 25.2, 2, "45% H 1s, 25% C 2p"], [13.5, 33.6, 2, "45% C 2p, 34% H 1s"], [14.1, 24.6, 2, "39% H 1s, 33% C 2p"], [14.5, 37.6, 2, "54% C 2p, 25% O 2p"], [16.1, 31.9, 2, "52% C 2p, 22% H 1s"], [16.8, 35.0, 2, "36% C 2p, 34% O 2p"], [20.5, 40.3, 2, "31% C 2s, 30% H 1s"], [24.1, 41.0, 2, "50% C 2s, 26% H 1s"], [30.5, 68.8, 2, "64% O 2s"], [280.0, 435.5, 4, "99% C 1s", "DFT's"], [522.3, 793.8, 2, "100% O 1s", "DFT's"]], "BEB_cross_section_Å²": {"12 eV": 0.235, "15 eV": 1.39, "20 eV": 4.01, "30 eV": 7.73, "50 eV": 10.7, "70 eV": 11.3, "100 eV": 10.9, "200 eV": 8.62, "500 eV": 5.03, "1000 eV": 3.04}, "its_peak": {"eV": 73, "Å²": 11.3}, "BEB_rate_coefficient_for_Maxwellian_electrons_m³_per_s": {"kT = 2 eV": 2e-16, "kT = 3 eV": 1.9e-15, "kT = 5 eV": 1.4e-14, "kT = 10 eV": 7.6e-14}, "agreement": "Its first level, at 10.85 eV, is 4% above ωB97M-V's vertical ionisation energy. Its peak is 8% above that on Hartree–Fock's levels, and its rate at kT = 3 eV is 10% above theirs."}, "in_ωB97M-V": {"dipole_moment_D": 0.96, "mean_polarisability_Å³": 8.65}, "atoms_in_ωB97X-D3(BJ)_Å": "Al 0.000 0.000 0.000; H -0.022 0.062 1.581; H -1.143 -0.623 -0.886; C 3.726 0.369 -0.669; C 2.525 1.242 -0.348; O 1.334 0.644 -0.814; H 4.651 0.856 -0.350; H 3.781 0.183 -1.744; H 3.649 -0.594 -0.157; H 2.633 2.218 -0.835; H 2.472 1.421 0.735", "run_times": ["ωB97X-D3(BJ) relaxations of a neutral species, with its vibrations, and its single points in four functionals and with spin–orbit coupling, and its ions at that structure, its Hartree–Fock orbitals and its dipole in small fields, in PySCF (11 atoms): 317 s on 4 vCPUs (AMD EPYC).", "ωB97X-D3(BJ) single points of a neutral and its cation, with the neutral's Hartree–Fock orbitals and G0W0 levels, in PySCF (11 atoms): 49 s on 4 vCPUs (Intel Xeon)."]}